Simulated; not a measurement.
{"property": "capture of carriers at a defect's level", "host": "α-quartz SiO₂", "formula": "SiO2", "space_group": "P3_221", "defect": "C on a site of Si next to S on a site of O", "symbol": "C_Si–S_O", "level": "(+1/0)", "series": ["Capture at the levels of C_Si–S_O in α-quartz SiO₂", "Capture at the (+1/0) level of C_Si in α-quartz SiO₂, alone and with a neighbouring defect", "Capture at the (+1/0) level of S_O in α-quartz SiO₂, alone and with a neighbouring defect"], "method": "Every value is calculated by DFT, and not measured, in our plane-wave PAW DFT code. Each is under its method's name: the screened hybrid HSE06; DD-r²SCAN, which is r²SCAN with a share of 1/ε∞ = 0.417 of unscreened exact exchange; the middle-range hybrid HISS; or plain r²SCAN, whose gap is too narrow. The cell has 144 sites, on r²SCAN's lattice, with one mean-value k-point and smooth cutoffs centred on 510 eV (HSE06 and HISS) and 540 eV (DD-r²SCAN and r²SCAN). Each charge's start came from a search of many sites, shapes and spins in r²SCAN and HSE06, on an earlier build. HSE06 relaxed those starts. To find two states that a downhill path joins, one charge's structure is then given the other charge and relaxed. Each method relaxed both states at those spins, and followed each along the line through the minima, with closed shells kept unpolarised. Lower electronic states were searched for at both minima's structures, and not at the other points. The points take a looser SCF tolerance than the default, which moved a test's energy by under 0.2 meV. Where the carrier leaves its orbital on the defect, the difference of the two curves is extended as a straight line. Levels have Kumagai and Oba's correction (Phys. Rev. B 89, 195205), and count from that method's own band edges. The ions beyond the cell are added, as a second vibration that a point charge displaces, to the relaxation energies, Huang–Rhys factors, light, barriers and cross-sections. Cross-sections follow Alkauskas, Yan and Van de Walle (Phys. Rev. B 90, 075202), on each method's anharmonic curves. All take HSE06's electron–phonon coupling with the bands within 26 meV of the edge, uncorrected for the cell's charge, and a point charge's Sommerfeld factor at HSE06's harmonic mean mass. That analysis is by our own code. There is no spin–orbit coupling, dispersion term, vibrational entropy or narrowing of the gap by vibrations.", "lab_check": {"result": "This kind missed most of the marks that were set before it was compared with measurements. Only its levels passed. The figures are HSE06's, mostly for Si, Ge and GaN, and no gate oxide or silicon nitride was checked.", "levels": "Passed in HSE06 and DD-r²SCAN, and missed in the other two. 55 of 57 were found, and missed by 0.13 eV on average (10% of the gap), and by up to 0.67. DD-r²SCAN's missed by 0.13, HISS's by 0.18 and r²SCAN's by 0.28. Differences within a host missed by 0.14 eV, which is 90% of their mean size, though those over 0.2 eV had the right sign in 93% of pairs. The only three in oxides (Ga₂O₃ and ZnO) were all about 0.4 eV too shallow (34 to 71% of their depth). HSE06's gaps of GaN and AlN are 8% too narrow, and the other hybrids' 5 to 16% too wide. Oxides' gaps may be further off.", "relaxation_energies": "Missed. 20 were too large by 0.17 eV on average (53% of the measured mean), as an offset and not a factor, and the other hybrids' were larger still. In GaN about 0.07 eV of that comes from how the measured ones are defined. Changes within a host were good to 28%, and those over 0.1 eV had the right sign in 96% of pairs. Ten phonon energies were 37% too low, largely as they leave out the ions beyond the cell.", "light": "Missed. All 16 energies were too low, by 0.45 eV on average (17%; DD-r²SCAN's missed by 12% and HISS's by 11%) and by up to 1.3 in ZnO, though changes over 0.2 eV within a host all had the right sign. Ten widths in GaN were within 11% on average, but their order was unreliable.", "cross_sections": "Missed badly. 30 of 44 got a value. The 16 that release under three times their relaxation energy were off by a median factor of 10, and by up to 10⁵. The other 14 were off by a median factor of about 6,000, and by up to 10¹⁰ or more, nearly all too low, as were all 7 at attractive centres.", "barriers": "Missed. The cross-sections' own had a value for only 11, which missed by 0.02 eV on average, or as much as their size. Of the 16 classical barriers on the curves, 8 were under 0.1 eV, and the rest were 0.12 to 2.3 eV. So a high barrier or a small cross-section here doesn't show that the real capture is slow."}, "known_error": "A random sample, of 69 levels of 25 defects, was repeated in HSE06 in a cell about twice as large, at one k-point. In gaps over 2 eV the levels moved by 0.3% of the gap on average, the relaxation energies by 1.5% of their mean and the barriers by 5% of theirs. In narrower gaps those were 1.3%, 7% and 27%, the last mostly in a few cases. Cross-sections typically moved under twofold, but at worst by over 10⁵ (in Ge). By the later, fuller set of those repeats, about one in nine distances between the minima, and one in seven Huang–Rhys factors, moved by 10% or more. Searching 26 crossings in all coordinates changed their barriers by about 20% of their mean, and lowered 5 by over 0.1 eV. In a small cell, VASP's HSE06 repeated 172 sums of the two relaxation energies to 0.3% of their mean in the wider gaps, and to 0.5% in the narrower. In one more it ended in another electronic state, and was 55% higher. A barrier that rests on an extended curve is rough. Searching 61 defects again, with three times the random moves, found a lower state at 7 of their 183 stable charges (4%).", "definitions": "Q is the mass-weighted distance along the straight line from the higher charge's minimum (x = 0) to the lower's (x = 1). A charge's relaxation energy is its energy at the other's structure above its own minimum. Its phonon energy is from the cell's curvature along Q about that minimum, and its Huang–Rhys factor counts the phonons in its relaxation. A barrier on the curves is the least classical energy at which the two states meet, with the carrier at its band's edge. Tunnelling or a crossing off the line can make a real activation energy far lower, and a repulsive centre's field adds to it. Marcus's is (released − λ)²/4λ, for the mean relaxation energy λ, where the two are within twofold. A capture is inverted if it releases more than the final charge's relaxation energy. Light's energies are vertical ones, between the level and that band's edge. They're given where they lie in the gap and both charges keep the carrier on the defect, and don't show that it glows. A width is at half height, for a Gaussian. It takes one vibration along the line for all those in the cell, and so is narrower than they would give wherever soft and stiff ones both take part. A cross-section is for direct capture by many phonons alone, into one final structure, and is the coefficient over √(3kT/m), with the density-of-states mass. It leaves out capture through excited or hydrogen-like states, other vibrations, Auger capture and light, so a real one can be far larger. The carrier is taken to be in its band, though many oxides trap holes by themselves. A host's atom between the sites, with an empty site beside it, has sometimes just swung aside by about 1 Å, with its bonds whole. A small v is a vacancy.", "notes_with_values_in_HSE06_unless_they_name_another_method": ["Some of these results are doubtful; see the notes after them."], "band_gap_eV": {"HSE06": 7.82, "DD-r²SCAN": 10.58, "HISS": 8.97, "r²SCAN": 6.61}, "level_above_valence_band_eV": {"HSE06": 2.05, "DD-r²SCAN": 3.87, "HISS": 2.76, "r²SCAN": 1.26}, "distance_between_the_minima_u½Å": {"HSE06": 4.89, "DD-r²SCAN": 5.09, "HISS": 5.06, "r²SCAN": 4.86}, "longest_move_of_an_atom_Å": {"HSE06": 0.58, "DD-r²SCAN": 0.61, "HISS": 0.6, "r²SCAN": 0.57}, "part_of_each_relaxation_energy_from_ions_beyond_the_cell_eV": 0.33, "states": [{"charge": 1, "net_spin_μB": 1, "structure_in_HSE06": "One C lies 0.92 Å from a 4-fold site of Si, with 3 O at 1.27 to 1.28 Å. One S lies 0.54 Å from a 2-fold site of O, with 1 Si at 2.09 Å and 1 C at 2.71 Å. Those two atoms are 2.71 Å apart.", "relaxation_energy_eV": {"HSE06": 1.23, "DD-r²SCAN": 1.49, "HISS": 1.39, "r²SCAN": 1.12}, "phonon_energy_meV": {"HSE06": 26, "DD-r²SCAN": 29, "HISS": 28, "r²SCAN": 24}, "Huang_Rhys_factor": {"HSE06": 37.0, "DD-r²SCAN": 42.0, "HISS": 40.0, "r²SCAN": 35.0}}, {"charge": 0, "net_spin_μB": 0, "structure_in_HSE06": "One C lies 0.34 Å from a 4-fold site of Si, with 3 O at 1.37 to 1.38 Å and 1 S at 1.86 Å. One S lies 0.49 Å from a 2-fold site of O, with 1 C at 1.86 Å, 1 Si at 2.11 Å and 3 O at 2.51 to 2.71 Å. Those two atoms are 1.86 Å apart.", "relaxation_energy_eV": {"HSE06": 2.08, "DD-r²SCAN": 2.08, "HISS": 2.17, "r²SCAN": 1.94}, "phonon_energy_meV": {"HSE06": 46, "DD-r²SCAN": 49, "HISS": 49, "r²SCAN": 42}, "Huang_Rhys_factor": {"HSE06": 41.0, "DD-r²SCAN": 38.0, "HISS": 40.0, "r²SCAN": 41.0}}], "electron_capture": {"reaction": "C_Si–S_O(+1) + e⁻ → C_Si–S_O(0)", "centre": "attractive", "energy_released_eV": {"HSE06": 5.78, "DD-r²SCAN": 6.71, "HISS": 6.21, "r²SCAN": 5.35}, "barrier_on_the_curves_eV": {"HSE06": "not found, as the level stops moving", "DD-r²SCAN": "not found, as the level stops moving", "HISS": "not found, as the level stops moving", "r²SCAN": "not found, as the level stops moving"}, "Marcus's_barrier_eV": {"HSE06": "over 2.5", "DD-r²SCAN": "over 2.5", "HISS": "over 2.5", "r²SCAN": 2.38}, "emitted_light_eV": {"HSE06": 3.7, "DD-r²SCAN": 4.63, "HISS": 4.04, "r²SCAN": 3.41}, "its_width_at_0_K_eV": {"HSE06": 0.54, "DD-r²SCAN": 0.52, "HISS": 0.53, "r²SCAN": 0.55}, "absorbed_light_that_frees_the_carrier_eV": {"HSE06": 7.01, "DD-r²SCAN": 8.2, "HISS": 7.6, "r²SCAN": 6.47}, "no_cross_section": "The curves give none."}, "hole_capture": {"reaction": "C_Si–S_O(0) + h⁺ → C_Si–S_O(+1)", "centre": "neutral", "energy_released_eV": {"HSE06": 2.05, "DD-r²SCAN": 3.87, "HISS": 2.76, "r²SCAN": 1.26}, "barrier_rests_on_an_extended_curve_in": "r²SCAN", "barrier_on_the_curves_eV": {"DD-r²SCAN": "over 2.5", "r²SCAN": 0.01}, "Marcus's_barrier_eV": {"HSE06": 0.02, "DD-r²SCAN": 0.61, "HISS": 0.14, "r²SCAN": 0.01}, "emitted_light_eV": {"HSE06": 0.81, "DD-r²SCAN": 2.38, "HISS": 1.37, "r²SCAN": 0.14}, "its_width_at_0_K_eV": {"HSE06": 0.53, "DD-r²SCAN": 0.54, "HISS": 0.54}, "absorbed_light_that_frees_the_carrier_eV": {"HSE06": 4.12, "DD-r²SCAN": 5.95, "HISS": 4.93, "r²SCAN": 3.2}, "doubts_on_the_cross_section": "With the coupling at C_Si–S_O(0) instead, HSE06 gives 2.6e-18 cm².", "direct_multiphonon_cross_section_at_300_K_cm²": {"HSE06": 7.6e-17, "DD-r²SCAN": "under 1e-24", "HISS": 1.9e-19, "r²SCAN": 5.7e-15}, "in_HSE06": {"coupling_eV_per_u½Å": 0.0078, "coupling_taken_at": "C_Si–S_O(+1)", "Sommerfeld_factor_at_300_K": 1.0, "coefficient_at_300_K_cm³_per_s": 4.3e-10, "cross_section_cm²": {"150 K": 9.3e-17, "450 K": 8e-17}, "its_activation_energy_near_300_K_eV": 0.0}}, "agreement_between_methods": {"the_level_lies": {"in the gap's lower half": "HSE06, DD-r²SCAN, HISS and r²SCAN"}, "the_electron's_capture_is": {"inverted": "HSE06, DD-r²SCAN, HISS and r²SCAN"}, "the_hole's_capture_is": {"inverted": "HSE06, DD-r²SCAN, HISS and r²SCAN"}, "range_of_λ_among_the_hybrids_as_percent_of_its_mean": 7}, "atoms_in_HSE06": {"orbital_that_takes_the_carrier": "By Löwdin's projections at x = 0.4 and one k-point, which can make like atoms differ, it has 87% on S1 (mostly p), and 0% on the half of the atoms that is furthest from the defect.", "bonds_and_near_distances_that_change_most_Å_from_+1_to_0": ["C1–S1 2.713 → 1.857", "O1–C1 1.273 → 1.379", "O2–C1 1.277 → 1.372", "O3–C1 1.279 → 1.372", "Si2–O3 1.716 → 1.644", "O2–Si3 1.697 → 1.625"], "columns": "atom | place at x = 0, in Å from the defect's middle | move to x = 1, in Å | moments at x = 0 and 1, in μB | Bader charges likewise", "nearest_atoms": ["C1 | -1.15 -0.55 -0.48 | 0.47 0.20 0.27 | 0.00 0.00 | 2.48 1.79", "S1 | 1.15 0.55 0.48 | -0.14 -0.22 -0.29 | 0.83 0.00 | -0.70 -0.74", "O1 | -0.54 -1.28 -1.32 | -0.07 -0.04 0.13 | 0.01 0.00 | -1.43 -1.42", "O2 | -1.44 0.66 -0.77 | 0.12 0.12 0.10 | 0.00 0.00 | -1.43 -1.45", "O3 | -1.56 -1.04 0.63 | 0.24 0.19 0.27 | 0.00 0.00 | -1.39 -1.42", "Si1 | 2.28 -0.55 1.85 | -0.18 -0.01 -0.10 | 0.04 0.00 | 3.24 3.23", "Si2 | -2.89 -0.55 1.60 | 0.13 0.03 0.02 | 0.00 0.00 | 3.35 3.35", "Si3 | -2.00 1.71 -1.98 | 0.10 -0.05 0.08 | 0.00 0.00 | 3.35 3.35"]}, "curves_in_HSE06": {"columns": "x | Q in u½Å | the cell's energy in eV above its own minimum, of C_Si–S_O(+1) | of C_Si–S_O(0). Brackets mark a point that the curve leaves out, as one charge's electrons are changing their state there or before it, and a dash one that wasn't obtained.", "points": ["-0.95 | -4.63 | 2.592 | 5.114", "-0.71 | -3.47 | 1.405 | 3.855", "-0.48 | -2.37 | 0.618 | 2.944", "-0.31 | -1.50 | 0.231 | 2.408", "0.00 | 0.00 | 0.000 | 1.745", "0.20 | 0.98 | 0.065 | 1.378", "0.40 | 1.96 | 0.210 | 0.986", "0.60 | 2.94 | 0.380 | 0.564", "0.80 | 3.92 | 0.579 | 0.181", "1.00 | 4.89 | 0.903 | 0.000", "1.19 | 5.81 | 1.536 | 0.257", "1.28 | 6.26 | 2.060 | 0.630", "1.39 | 6.83 | 3.038 | 1.443", "1.50 | 7.35 | 4.373 | 2.651"]}, "host_crystal": {"primitive_cell_Å": ["4.9192 0.0000 0.0000", "-2.4596 4.2602 0.0000", "0.0000 0.0000 5.4160"], "supercell_matrix": [[-2, 1, 0], [-2, -3, 0], [2, 1, 2]], "nearest_image_Å": 13, "means_over_directions_in_r²SCAN": {"optical_permittivity": 2.4, "static_permittivity": 4.5, "mean_longitudinal_optical_phonon_meV": 124}, "masses_of_one_band_and_valley_in_HSE06": {"electron": {"density_of_states": 0.49, "harmonic_mean": 0.49}, "hole": {"density_of_states": 4.2, "harmonic_mean": 3.0}}}, "notes_on_the_results": {"notes_with_values_in_HSE06_unless_they_name_another_method": ["This C_Si–S_O(0) lies 0.03 eV above the lowest that was found at that charge. The level between the two charges' lowest states is at 2.01 eV from the valence band's edge.", "In HSE06, DD-r²SCAN, HISS and r²SCAN the level stops moving along the line before it reaches the conduction band. An excited state, which an extended curve may follow, or other motions could still take it there, so this doesn't show that electrons are captured slowly.", "In DD-r²SCAN the bound on the hole's barrier holds only on this straight line. Two parabolas with the mean relaxation energy would cross at under half that height, so a bent path may be far lower.", "In DD-r²SCAN and HISS an atom moves by over 0.6 Å, so one straight vibration describes the change only roughly.", "A level that involves a strongly relaxed state can depend on the cell. "]}, "run_times": ["HSE06 relaxation and search for lower electronic states in our DFT code, 3 runs (144 atoms): 17 to 23 s each on one H100.", "HSE06 in our DFT code: both charges' relaxations, the points of both curves, and the searches for lower electronic states (144 atoms): 171 s on one H100.", "HSE06 relaxation of the perfect supercell, and band edges in the primitive cell, in our DFT code (144 atoms): 15 s on one H200.", "HSE06 electron–phonon couplings with the band edges in our DFT code (144 atoms): 116 s on one H100.", "DD-r²SCAN in our DFT code: both charges' relaxations, the points of both curves, and the searches for lower electronic states (144 atoms): 227 s on one H100.", "DD-r²SCAN relaxation of the perfect supercell, and band edges in the primitive cell, in our DFT code (144 atoms): 14 s on one H200.", "HISS in our DFT code: both charges' relaxations, the points of both curves, and the searches for lower electronic states (144 atoms): 257 s on one H100.", "HISS relaxation of the perfect supercell, and band edges in the primitive cell, in our DFT code (144 atoms): 24 s on one H200.", "r²SCAN in our DFT code: both charges' relaxations, the points of both curves, and the searches for lower electronic states (144 atoms): 870 s on 32 vCPUs (Intel Xeon 6975P-C).", "r²SCAN relaxation of the perfect supercell, and band edges in the primitive cell, in our DFT code (144 atoms): 10 s on 32 vCPUs (AMD EPYC)."]}